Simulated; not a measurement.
{"formula": "Fe2Ge3", "space_group": "Pcca", "property": "band gap and magnetic moments under pressure", "method": {"name": "r²SCAN, from cells of slightly less and more volume with the shape and atoms relaxed, at 0 K", "program": "dft", "known_error": "In our tests of r²SCAN on nine mostly stiff crystals without moments, the gap's dE/d ln V was on average 1.0 eV from the measured one and its dE/dP 7 meV per GPa, though a soft crystal's error per GPa can be many times that, and those tests say nothing of a magnet's slopes."}, "notes": ["The remaining notes are on the crystal's structure and ground state.", "r²SCAN puts the magnetic metals Cr, Fe and Co too low in energy beside many of their compounds, so one that has been made can seem unstable, most of all where that element is among its competing phases.", "In an intermetallic compound, boride, carbide or silicide of a transition metal, the gap in r²SCAN can be too wide as well as too narrow.", "r²SCAN can choose the wrong magnetic order, or give one to a crystal that really has none."], "structure": {"cell": {"a": 5.563, "b": 5.574, "c": 9.03}, "sites": [["Fe", "4d", 0.25, 0, 0.0634], ["Fe", "4e", 0.25, 0.5, 0.1882], ["Ge", "4c", 0, 0.1533, 0.25], ["Ge", "8f", 0.0847, 0.3037, 0.9188]], "relaxed_in": "r²SCAN", "starting_structure": "a guess, made by putting other elements into another crystal's structure, and relaxing or resizing it with learned potentials"}, "values": {"gap_slope_with_pressure_meV_per_GPa": 27.5, "gap_slope_with_log_volume_eV": -2.98, "least_direct_gap_slope_with_log_volume_eV": -2.67, "log_moment_slope_with_log_volume": 2.85, "hydrostatic_bulk_modulus_GPa": 108}, "ground_state": {"method": "r²SCAN", "program": "dft", "energy_above_hull_meV_per_atom": 144, "band_gap_eV": 0.46, "magnetic_order": "antiferromagnetic"}, "notes_on_the_results": {"notes": ["With 2% less and more volume (steps of 0.02 in ln V), and the shape and atoms relaxed, in the same magnetic order, the pressure changes by +2.28 and −2.05 GPa, which is a bulk modulus of 108 GPa. Each 1% of volume changes a by 0.32%, b by 0.30% and c by 0.37%.", "The r²SCAN gap changes by +61 meV when squeezed and by −58 meV when stretched, so dE/d ln V is −2.98 eV and dE/dP is 27.5 meV per GPa.", "The least direct gap changes by +54 meV when squeezed and by −52 meV when stretched, so its dE/d ln V is −2.67 eV and its dE/dP is 24.7 meV per GPa.", "The integral of the spin density's size, which is 0.82 μB per atom, changes by −5.80% when squeezed and by +5.58% when stretched, so d ln m/d ln V is 2.85."]}, "run_times": {"this_property": ["r²SCAN relaxation in a fixed cell, 6 runs (20 atoms, 150 k-points, spin-polarised): from 37 s (2 steps) to 1.8 min (3 steps) on 16 vCPUs, summing to 7.8 min.", "r²SCAN single point with band energies, 3 runs (20 atoms, 150 k-points, spin-polarised): from 22 s (bands at 26 k-points) to 70 s (bands at 48 k-points) on 16 vCPUs, summing to 2.5 min.", "Together these used 2.7 vCPU-hours."]}}